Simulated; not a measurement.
{"material": "amorphous Zr₃₇La₃₁Al₂₅Si₇ oxide", "nominal_atomic_percent": {"Al": 9.19, "La": 11.4, "O": 63.24, "Si": 2.57, "Zr": 13.6}, "how_its_cells_were_made": "The learned potential PET-MAD-S 1.6 cooled 6 melts of about 99 atoms (starting temperature 3900 to 4300 K) at 86 to 96 K/ps, with its pressure corrected to DFT's, to 45% of their starting temperature, and then to 300 K in a few ps. VASP, in r²SCAN+rVV10 without spin, then relaxed each glass's atoms and volume at 0 K. Springs kept the hot anions from pairing. So fast a quench leaves more disorder than a real glass has, and the composition may really crystallise or unmix.", "cell": "Number 4 of 6. One cell's values scatter about the glass's.", "atoms_in_the_cell": {"Al": 10, "La": 12, "O": 65, "Si": 2, "Zr": 14}, "structure": {"method": "A learned potential's quench, last relaxed in r²SCAN+rVV10 by our DFT code.", "cubic_cell_side_angstrom": 11.104, "positions_angstrom": {"Al": [[1.53, 6.79, 0.43], [9.56, 3.22, 7.48], [2.31, 4.12, 10.58], [7.29, 4.68, 9.24], [10.65, 3.57, 5.02], [1.88, 6.0, 3.91], [5.37, 4.52, 7.07], [7.64, 8.04, 9.52], [5.87, 1.66, 6.37], [3.57, 11.07, 5.16]], "La": [[7.52, 1.0, 9.18], [2.21, 2.55, 2.94], [5.97, 9.47, 6.65], [10.73, 4.84, 2.22], [8.54, 6.64, 6.19], [2.67, 9.43, 2.59], [0.3, 0.36, 6.98], [4.06, 6.79, 8.87], [3.68, 1.01, 8.76], [5.87, 0.82, 2.66], [0.14, 1.68, 10.7], [7.24, 4.06, 3.91]], "O": [[5.93, 5.4, 8.47], [9.34, 7.97, 10.18], [0.25, 6.84, 3.65], [8.37, 4.8, 1.77], [6.63, 2.84, 1.76], [7.91, 6.04, 10.19], [8.03, 7.92, 1.49], [9.26, 8.2, 4.36], [3.66, 5.26, 3.89], [5.59, 10.67, 8.82], [7.14, 3.23, 10.23], [6.25, 2.11, 4.76], [1.11, 4.4, 4.34], [6.97, 10.53, 4.34], [4.51, 0.61, 6.45], [8.43, 1.64, 3.17], [1.98, 5.95, 2.07], [2.03, 2.22, 7.24], [1.07, 7.32, 9.72], [2.64, 7.43, 4.62], [6.12, 9.87, 1.67], [2.91, 5.76, 10.93], [4.27, 7.58, 2.54], [1.44, 3.36, 0.78], [4.47, 7.48, 6.58], [1.24, 0.58, 2.08], [0.37, 8.36, 5.79], [3.66, 4.78, 7.21], [1.15, 4.34, 9.26], [4.15, 9.42, 4.98], [4.07, 3.48, 1.74], [10.3, 6.64, 7.99], [0.41, 9.51, 3.39], [8.62, 4.54, 8.11], [9.92, 10.99, 5.09], [6.06, 5.85, 2.82], [7.67, 9.85, 10.13], [1.78, 6.74, 7.35], [10.35, 2.35, 1.81], [8.87, 0.93, 0.04], [6.16, 5.26, 5.66], [5.91, 7.97, 10.17], [0.57, 9.14, 8.11], [5.48, 5.24, 0.29], [7.24, 0.59, 6.82], [5.77, 2.86, 7.58], [3.51, 10.26, 10.81], [9.11, 10.22, 2.3], [9.87, 1.78, 8.44], [3.16, 8.99, 8.36], [3.62, 3.09, 10.01], [7.58, 8.02, 7.75], [6.69, 7.85, 4.74], [10.95, 4.0, 6.72], [9.45, 4.74, 4.36], [9.75, 3.95, 10.79], [0.18, 2.0, 4.36], [1.53, 0.35, 9.21], [10.94, 6.31, 0.53], [9.02, 2.66, 5.89], [3.64, 0.69, 3.59], [11.03, 10.23, 10.91], [5.57, 1.07, 11.03], [1.96, 8.44, 0.68], [2.07, 10.57, 5.88]], "Si": [[10.92, 8.27, 4.28], [0.56, 7.5, 8.15]], "Zr": [[5.27, 3.1, 0.16], [8.28, 0.94, 5.04], [7.66, 8.96, 3.24], [1.79, 4.14, 7.37], [8.54, 2.71, 0.98], [4.8, 6.91, 4.57], [9.24, 9.64, 0.32], [7.13, 6.17, 1.11], [5.48, 9.92, 10.79], [4.05, 5.64, 1.86], [1.7, 9.52, 9.97], [10.01, 5.86, 9.95], [2.48, 8.54, 6.33], [10.61, 0.48, 3.08]]}}, "density": {"method": "The volume that VASP's r²SCAN+rVV10 gave after the learned potential's quench.", "known_error": "It was 4% from the measured density (root mean square) in 45 oxide glasses and dense films.", "g_per_cm3": 5.23}, "thermal_conductivity": {"method": "Calculated by the harmonic theory of Allen and Feldman, in r²SCAN+rVV10 without spin, by our plane-wave PAW DFT code. That relaxed the cell's atoms again at its volume, to 0.003 eV/Å, and found its force constants by perturbation theory, at 500 eV and Γ. They were interpolated to 4×4×4 wavevectors, with the long-ranged forces of the Born charges. A mode's diffusivity sums its couplings to the others by the heat flux, and we gave that sum's delta function a Gaussian's standard deviation of 1.1 meV, which is four spacings of the lower half of the modes. The modes have Bose–Einstein statistics, and the structure is frozen at every temperature. Anharmonicity, the long free paths of sound waves, any electrons' heat and a film's interfaces are left out.", "known_error": "It usually reads low, and it failed its check on films. For about 55 bulk oxide glasses at room temperature, it gave a median 0.8 of the measured value, and 0.65 to 1.1 for eight in ten. About a quarter of those were measured as diffusivities, which we multiplied by our own heat capacities. For 19 oxide and nitride films the median was 0.8 too, but that range was 0.5 to 1.6, and it predicted the changes between one laboratory's films no better than assuming none. In–Zn and In–Ga–Zn oxides read 0.45 to 0.75, and no oxide of Hf or Zr could be checked. Other temperatures are nearly unchecked, and the cold values can be much lower still, as Si₃N₄'s was at 100 K.", "cautions": ["Some of these results are doubtful; see the notes after them."], "at_300_k_w_per_m_k": 0.912, "along_x_y_and_z_at_300_k_w_per_m_k": [0.942, 0.915, 0.879], "by_temperature_w_per_m_k": {"100 K": 0.456, "150 K": 0.634, "200 K": 0.762, "250 K": 0.85, "300 K": 0.912, "400 K": 0.988, "500 K": 1.03, "600 K": 1.05}, "notes_on_the_results": {"cautions": ["In this cell, some interpolated modes away from Γ are imaginary, and are left out.", "In this cell, halving or doubling the Gaussian changes the value at 100 K by 14%."]}}, "dielectric_response": {"method": "Perturbation theory in r²SCAN+rVV10 by our DFT code, on a shifted 2×2×2 mesh, with the ions' part from the harmonic modes at Γ. One soft mode can dominate that part in a cell.", "known_error": "These weren't themselves checked against measurements. In 356 oxide cells both constants were a median 2% above those of a method in VASP, whose static constant erred by about 25% against measured oxides. That one was 1.6 to 1.8 times too high for five of nine films with much La or Zr, and only 0.4 to 0.6 of the four highest measured constants, those of Nb₂O₅, SrTa₂O₆, LaLuO₃ and a bismuth borate.", "electronic_dielectric_constant": 4.01, "static_dielectric_constant": 24.3, "mean_born_charges_e": {"Al": 2.82, "La": 4.13, "O": -2.36, "Si": 3.46, "Zr": 4.9}}, "run_times": ["r²SCAN+rVV10 relaxation, perturbation theory with a field and Allen–Feldman sums in our DFT code (103 atoms): 563 s on 16 vCPUs (AMD EPYC)."]}